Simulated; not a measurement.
{"film": "amorphous In–Ga–Zn oxide (In:Ga:Zn = 2:1:3)", "defect": "two H in an oxygen vacancy", "method": "Plane-wave PAW DFT in VASP 6.6.1, with the potentials In_d, Ga_d_GW, Zn, O and H, at 450 eV, in a periodic amorphous cell of about 72 metal atoms, made self-consistent at the one k-point (¼, ¼, ¼). Each run begins with a rough one in PBEsol, which in a charged cell gives a BRMIX warning, as it starts from neutral atoms. Every run is a single point at a structure that r²SCAN relaxed in our DFT code, in a cell that a learned potential had quenched. A defect's structure is a minimum from a search about one site. It needn't be the lowest there, nor its charge the stable one. The cell has one defect for about 100 O, and a uniform background cancels any charge. Its O are matched to the perfect film's by the least movement, which also names any vacant site, and a distance from the defect is from the nearest of that site and its H. r²SCAN and LAK are meta-GGAs, and HSE06 is a screened hybrid. A shift is a core electron's binding energy, as XPS sees it, less its element's mean in the perfect cell. An initial-state shift has no hole, and is that of the depth of r²SCAN's 1s level, for the metals too. A shift with the hole comes from the cost in total energy of taking an electron from one atom's O 1s, In 3d, Ga 2p or Zn 2p shell and out of the cell, while the valence electrons relax, without spin, and the atoms and the other core electrons are held. That cost less the 1s level's depth is set against its mean over eight O, or two atoms of that metal, drawn at random from the perfect cell, and the difference is added to the initial-state shift. A defect's cell is aligned with the perfect one on the levels of the half of the atoms that lie furthest from the defect. The atoms described are any hydroxyl's O, the nearest metal to any H on metal and, where electrons are trapped, the nearby metal or pair of metals whose spheres gain most s electrons in r²SCAN. Beside an H, those must also match the metals that hold the electrons in our DFT code. If that leaves no O or no metal, the most changed one is added, which is that within 4 Å whose 1s level the defect moves most, up or down. In, Ga and Zn count as bonded to O within 2.65, 2.35 and 2.5 Å, and to H within 2.45, 2.2 and 2.25, and H to O within 1.3.", "film's_making": "The film is modelled by 7 cubic, periodic and stoichiometric cells of 162 atoms, with no surface and no hydrogen of their own. A learned potential cooled each from a melt, at 10 K/ps from 1,900 to 700 K, at no pressure. 3 more of this film's cells were dropped for beginning to crystallise. r²SCAN relaxed the cells to zero pressure, though a cube keeps a shear stress of about 1 GPa, and aged them: it put a vacancy (neutral, and +2) or a proton at each O, or a hydride beside each metal atom, relaxed, undid that and relaxed again, and kept any form that was over 0.04 eV lower with no O–O or metal–metal bond. A wider search can still find lower ones. A sputtered or ALD film isn't made so, and its structure may differ.", "known_errors": "An initial-state shift can have the wrong sign beside a defect: in our first 450 or so defects, r²SCAN's hole added 0.4 to 1.0 eV at a hydroxyl, and took 0.3 to 1.0 eV from a metal with trapped electrons, 0.2 ± 0.1 from a hydride's metal and 0.1 ± 0.2 from an O beside a vacancy. Beside a charged defect that was alone, with no free carriers, the shifts would be roughly 0.2 eV higher for each positive charge and lower for each negative one, which can be 100% of them, and that isn't added. The few drawn atoms leave the zero of the shifts with a hole unsure by about 0.04 eV, or 8% of a shift of 0.5 eV. In five defects' cells, a cutoff of 600 eV or four k-points moved r²SCAN's shifts by at most 0.01 eV, or 2% of their mean size. Between gases, such shifts were within about 5% of those of PySCF with all electrons, though each metal had only two or three gases. No larger cell was tried, and no second code has repeated a film.", "lab_check": "Against hydroxyls' measured O 1s shifts in eight crystalline hydroxides and oxyhydroxides, r²SCAN's were 14% (0.16 eV) off on average, mostly too small, which passes our bar of 25%. LAK's and HSE06's were 12% off. In amorphous InGaZnO₄, ZnGa₂O₄ and ZnAl₂O₄, seven separations of O 1s from a metal's line, less the same in that metal's own oxide, were 92% (0.23 eV) off in r²SCAN, which misses that bar, though the sources themselves scatter by 0.1 to 0.3 eV. The shifts of metal–metal bonds in GaSe and InSe had the right sign and were 33% too small, but are too few for a test. No shift at a vacancy or a hydride was checked.", "series": "XPS shifts: pairs of H in oxygen vacancies in amorphous In–Ga–Zn oxide (In:Ga:Zn = 2:1:3)", "cell": {"name": "cell 3, site 135", "atoms_with_no_defect": "In24 Ga12 Zn36 O90", "side_Å": 12.69, "film's_density_g/cm³": 6.06}, "charge": "0", "hydrogen_is": "two H on metals", "metals_about_the_vacant_site_in_the_perfect_film": "In4", "atoms_within_4_Å_of_the_defect_or_described_below,_by_their_numbers_in_this_cell,_xyz_in_Å": "the vacant site: -0.44 -0.27 0.58; H 161: 0.00 0.00 0.00; H 162: -0.12 -1.52 1.83; In 14: -1.86 -1.66 1.84; In 6: -0.32 -0.50 -1.73; In 2: 1.32 0.71 1.41; O 83: -2.81 -0.19 0.61; O 88: 2.15 -1.17 1.18; In 3: 1.20 -1.76 4.03; O 87: -1.42 1.68 -1.40; O 139: -0.37 -3.42 3.64; Zn 71: 1.53 -2.51 0.01; O 101: -0.26 2.05 1.89; O 144: 0.77 0.26 3.66; O 109: 1.55 2.29 -0.17; In 20: -1.83 2.17 0.53; Zn 69: -0.41 -4.35 1.92; O 102: 2.12 -0.70 -1.79; O 155: 0.08 -2.59 -1.34; O 73: -1.98 -3.61 0.88; O 136: -2.31 -0.19 3.41; O 143: 1.27 -4.26 0.99; In 18: 0.40 2.63 -1.89; Zn 38: -0.93 1.25 3.50; O 145: 0.42 0.88 -3.22; Zn 56: -3.47 -0.47 -1.22; O 77: -2.16 -1.02 -2.60; O 119: 2.93 -2.72 3.31; O 129: -3.35 -2.86 2.94; Zn 63: -3.81 0.60 2.12; Zn 54: -1.41 -3.80 -0.98; Ga 34: 3.80 -1.66 1.83; Zn 55: 0.79 3.77 0.95", "about_this_form": ["The perfect film here is a lower form of the cell, to which the search for this defect led, though the drawn atoms are the first form's."], "atoms": [{"line": "O 1s of atom 136", "is": "the most changed O within 4 Å", "neighbours_(and_how_many_O_each_metal_has)": "Zn at 2.00 Å (4 O), In at 2.07 Å (4 O), Zn at 2.13 Å (4 O), In at 2.20 Å (4 O)", "from_the_defect_Å": 3.01, "in_the_perfect_film": "Zn at 1.97 Å (4 O), In at 2.05 Å (4 O), In at 2.13 Å (6 O)", "moved_from_there_Å": 0.16, "initial-state_shift_in_r²SCAN_eV": 0.25, "of_which_the_change_from_the_perfect_film_eV": 0.46, "shift_with_the_hole_eV": {"r²SCAN": 0.05, "LAK": 0.08, "HSE06": 0.07}}, {"line": "In 3d of atom 6", "is": "the nearest metal to an H on metal", "neighbours": "O at 2.10, 2.16, 2.16, 2.45 and 2.47 Å; H at 1.83 Å; nearest metal Zn at 3.03 Å", "from_the_defect_Å": 1.83, "in_the_perfect_film": "O at 2.13, 2.16, 2.18, 2.22, 2.33 and 2.38 Å; nearest metal Zn at 3.04 Å", "moved_from_there_Å": 0.1, "initial-state_shift_in_r²SCAN_eV": 0.14, "of_which_the_change_from_the_perfect_film_eV": 0.1, "shift_with_the_hole_eV": {"r²SCAN": -0.11, "LAK": -0.11, "HSE06": -0.13}}, {"line": "In 3d of atom 14", "is": "the nearest metal to an H on metal", "neighbours": "O at 2.15, 2.18, 2.20 and 2.21 Å; H at 1.74 Å; nearest metal Zn at 3.00 Å", "from_the_defect_Å": 1.74, "in_the_perfect_film": "O at 2.13, 2.16, 2.18, 2.23, 2.25 and 2.34 Å; nearest metal Zn at 3.04 Å", "moved_from_there_Å": 0.14, "initial-state_shift_in_r²SCAN_eV": 0.17, "of_which_the_change_from_the_perfect_film_eV": 0.33, "shift_with_the_hole_eV": {"r²SCAN": -0.02, "LAK": -0.01, "HSE06": -0.03}}], "other_atoms_within_4_Å": {"columns": "the atom (and its neighbours), its distance from the defect in Å, its initial-state shift in r²SCAN, and the change in that from the perfect film, in eV", "rows": ["In 2 (5 O and 1 H, was 6 O) 2.06 0.16 0.42", "O 83 (In2Zn2) 2.38 0.11 0.17", "O 88 (InGaZn, was In2GaZn) 2.39 -0.10 -0.06", "In 3 (5 O, was 6 O) 2.58 0.38 0.39", "O 87 (In3Zn) 2.61 0.32 0.13", "O 139 (In2Zn2, was In2Zn) 2.64 -0.06 0.39", "Zn 71 (4 O) 2.66 -0.06 -0.06", "O 101 (In2Zn2) 2.67 0.05 0.33", "O 144 (In2Zn2) 2.70 0.11 0.24", "O 109 (In2Zn2) 2.78 -0.11 0.17", "In 20 (5 O) 2.80 0.33 0.45", "Zn 69 (4 O) 2.85 -0.15 -0.09", "O 102 (InZn3) 2.87 -0.74 -0.21", "O 155 (InZn3) 2.91 -0.16 0.07", "O 73 (InZn3) 2.95 0.04 0.09", "O 143 (InZn3) 3.20 0.01 0.04", "In 18 (6 O) 3.26 0.05 0.30", "Zn 38 (4 O) 3.33 0.17 0.17", "O 145 (In2Zn2) 3.37 -0.01 0.19", "Zn 56 (4 O) 3.53 -0.44 0.05", "O 77 (In2Zn) 3.53 -0.46 0.06", "O 119 (In2GaZn) 3.60 -0.13 0.04", "O 129 (InZn3) 3.67 0.41 0.20", "Zn 63 (4 O) 3.81 0.16 0.20", "Zn 54 (4 O) 3.85 -0.51 0.07", "Ga 34 (5 O) 3.93 -0.24 -0.04", "Zn 55 (5 O, was 4 O) 3.97 -0.08 0.25"]}, "initial-state_shifts_in_r²SCAN_of_the_cell's_89_O": {"mean_change_from_the_perfect_film_of_the_16_within_4_Å_eV": 0.14, "greatest_eV": {"here": 0.84, "at_the_same_sites_in_the_perfect_film": 0.84}, "number_over_+0.8_eV": {"here": 1, "at_the_same_sites_in_the_perfect_film": 1}}, "mean_seconds_for_one_hole_on_16_vCPUs,_with_the_last_two_starting_from_r²SCAN's_orbitals": {"the start in PBEsol": 289, "r²SCAN": 501, "LAK": 559, "HSE06": 2806}, "run_times": ["r²SCAN ground state, with core levels and field gradients, in VASP, 2 runs (162 to 163 atoms): 704 to 847 s each on 16 vCPUs (AMD EPYC, Intel Xeon).", "single points with a core hole in r²SCAN, then LAK, then HSE06, in VASP, 3 runs (163 atoms): 3,354 to 4,950 s each on 16 vCPUs (AMD EPYC, Intel Xeon).", "LAK ground state, with core levels and field gradients, in VASP (163 atoms): 816 s on 16 vCPUs (Intel Xeon).", "HSE06 ground state, with core levels and field gradients, in VASP (163 atoms): 3,647 s on 16 vCPUs (AMD EPYC)."]}